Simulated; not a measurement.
{"formula": "BeSiP2", "space_group": "I-42d", "property": "Pockels effect", "method": {"name": "r²SCAN perturbation theory for χ⁽²⁾, the Raman tensors, the Born charges and the vibrations at Γ, in a clamped cell at 0 K and at low optical frequency", "program": "The DFT code, with our own scripts for combining those by Veithen, Gonze and Ghosez's formula", "known_error": "In our tests on three crystals whose gaps in r²SCAN are under 1.5 eV, CdSe's r was 0.9 times the measured one, GaAs's 1.4 times, and CuCl's had the wrong sign."}, "notes": ["r is in Voigt's notation, with x, y and z along a, b and c. Symmetry gives the entries that aren't listed, and all change sign in the inverted crystal.", "Each largest value is over all polarisations of the light and directions of the field. The field's sense, which isn't given, is the one that makes r positive, and its parts' signs follow that.", "A field E changes the refractive index n by −n³rE/2.", "The remaining notes are on the crystal's structure and ground state.", "The gap in r²SCAN is typically 20 to 30% too narrow, by our tests."], "values": {"largest_r_pm_per_V": 0.93, "largest_n3r_pm_per_V": 23.7, "largest_n3r_over_the_permittivity_along_the_field_pm_per_V": 2.41, "of_the_largest_r": {"light_polarised": "at θ = 57° from z and φ = 45° from x", "field": "at θ = 51° from z and φ = 45° from x", "electrons_part_pm_per_V": 1.23, "ions_part_pm_per_V": -0.3, "clamped_permittivity_along_the_field": 9.87, "vibrations_that_give_most": [{"frequency_cm-1": 581, "part_pm_per_V": -0.3, "kinetic_energy": "73% on Be and 23% on P"}, {"frequency_cm-1": 593, "part_pm_per_V": -0.15, "kinetic_energy": "72% on Be and 24% on P"}, {"frequency_cm-1": 255, "part_pm_per_V": 0.13, "kinetic_energy": "58% on P, 26% on Si and 15% on Be"}]}, "r_pm_per_V": {"r63": -0.84, "r41": -0.79}, "electrons_parts_pm_per_V": {"r63": -1.07, "r41": -1.06}, "ions_parts_pm_per_V": {"r63": 0.24, "r41": 0.27}, "refractive_indices_for_light_polarised": {"across c": 2.94, "along c": 2.958}}, "structure": {"cell": {"a": 5.116, "c": 10.201}, "sites": [["Be", "4a", 0, 0, 0], ["Si", "4b", 0, 0, 0.5], ["P", "8d", 0.2366, 0.25, 0.125]], "relaxed_in": "r²SCAN", "starting_structure": "a calculated one from the Alexandria database"}, "ground_state": {"method": "r²SCAN", "program": "dft", "energy_above_hull_meV_per_atom": 0, "magnetic_order": "none"}, "notes_on_the_results": {"notes": ["The electrons' response keeps r²SCAN's own gap, which is about 1.5 eV on its k-mesh, though a mesh can miss the band edges. The cell is clamped, as above its acoustic resonances, so the part that a piezoelectric strain adds is left out.", "The product n³r is largest for about the same light and field as r.", "The ratio of n³r to the clamped permittivity along the field is largest for about the same light and field as r."]}, "run_times": {"this_property": ["r²SCAN DFPT Raman tensors and χ⁽²⁾ with their ground state (8 atoms, 5×5×5 k-mesh, 640-point k-mesh for the field's response in a reduced basis): 7.0 min on 16 vCPUs (Intel Xeon).", "r²SCAN DFPT Γ-point phonons, permittivity and Born charges with their ground state (8 atoms, 200 k-points, 480-point k-mesh for the field's response in a reduced basis): 1.9 min on 16 vCPUs (Intel Xeon).", "Together these used 2.4 vCPU-hours."]}}